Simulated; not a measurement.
{"series": "dissociative adsorption, as the site changes (reaction: Ga(C₂H₅)₃(g) → Ga(C₂H₅)₂* + C₂H₅*; crystal: GaAs; face: (110); cover of the other sites: none)", "what_changes": "the site", "about": "These values are gathered from the members' own records, and the series may have further members that aren't given here. A pair of members is compared in the methods that have both. The methods disagree on it if two put it in opposite orders, each by more than any stated margin, and it's otherwise too close to tell if one is within that margin. Signs are counted likewise. A percentage is null where the mean size is within the margin. Agreement between methods doesn't show that they're right.", "quantities": [{"quantity": "the adsorption energy, in eV", "methods_and_checks": ["Plane-wave PAW DFT on slabs in the DFT code, with no zero-point terms. A learned potential proposed the structures, r²SCAN+rVV10 converged them, and any other method is a single point on those. This sort of step missed our check against measurements. Against 3 measured activation energies of hydrides' and HCl's sticking on Si(001) and Ge(001), with zero-point terms added and the lowest of our mechanisms for each, r²SCAN+rVV10 was off by 0.33 eV on average (98% of their mean size), and too low in each. On the same structures the error was 0.26 eV (77%) in HSE06-D3(BJ), 0.21 eV (62%) in rev-vdW-DF2, 0.19 eV (57%) in RPBE. An apparent activation energy of sticking is only a rough measure of the saddle's energy from the gas. RPBE has no dispersion term, so can put a state that dispersion binds, as it does a large adsorbed molecule, far too high. The methods' agreement is therefore also counted without it."], "members": [{"member": "at two bonded surface atoms (bare Ga and bare As)", "note": "In its lowest product a fragment is also bonded to a further atom of the surface, and other members may have missed such a form.", "r²SCAN+rVV10": -1.3, "HSE06-D3(BJ)": -1.52, "rev-vdW-DF2": -1.07, "RPBE": 0.24, "ωB97M-V": -1.31}, {"member": "at two top atoms that face each other across a trough (bare Ga and bare As)", "r²SCAN+rVV10": -1.33, "HSE06-D3(BJ)": -1.53, "rev-vdW-DF2": -1.06, "RPBE": 0.35, "ωB97M-V": -1.32}], "agreement": {"margin": 0.03, "all methods but RPBE": {"on_each_member's_sign": {"agree": 2, "disagree": 0}, "on_each_pair's_order": {"agree": 0, "disagree": 0, "too_close_to_tell": 1}}, "all methods": {"on_each_member's_sign": {"agree": 0, "disagree": 2}, "on_each_pair's_order": {"agree": 0, "disagree": 0, "too_close_to_tell": 1}}, "HSE06-D3(BJ) against r²SCAN+rVV10": {"on_each_member's_sign": {"agree": 2, "disagree": 0}, "on_each_pair's_order": {"agree": 0, "disagree": 0, "too_close_to_tell": 1}, "mean_difference": -0.21, "mean_absolute_difference_as_percent_of_the_mean_size": 16.0, "mean_absolute_difference_in_changes_between_members_as_percent_of_their_mean_size": 66.7}, "rev-vdW-DF2 against r²SCAN+rVV10": {"on_each_member's_sign": {"agree": 2, "disagree": 0}, "on_each_pair's_order": {"agree": 0, "disagree": 0, "too_close_to_tell": 1}, "mean_difference": 0.25, "mean_absolute_difference_as_percent_of_the_mean_size": 19.0, "mean_absolute_difference_in_changes_between_members_as_percent_of_their_mean_size": 133.3}, "ωB97M-V against r²SCAN+rVV10": {"on_each_member's_sign": {"agree": 2, "disagree": 0}, "on_each_pair's_order": {"agree": 0, "disagree": 0, "too_close_to_tell": 1}, "mean_difference": 0.0, "mean_absolute_difference_as_percent_of_the_mean_size": 0.8, "mean_absolute_difference_in_changes_between_members_as_percent_of_their_mean_size": 66.7}, "RPBE against r²SCAN+rVV10": {"on_each_member's_sign": {"agree": 0, "disagree": 2}, "on_each_pair's_order": {"agree": 0, "disagree": 0, "too_close_to_tell": 1}, "mean_difference": 1.61, "mean_absolute_difference_as_percent_of_the_mean_size": 122.4, "mean_absolute_difference_in_changes_between_members_as_percent_of_their_mean_size": 466.7}}}, {"quantity": "the reaction energy, in eV", "methods_and_checks": ["Plane-wave PAW DFT on slabs in the DFT code, with no zero-point terms. A learned potential proposed the structures, r²SCAN+rVV10 converged them, and any other method is a single point on those. This sort of step missed our check against measurements. Against 3 measured activation energies of hydrides' and HCl's sticking on Si(001) and Ge(001), with zero-point terms added and the lowest of our mechanisms for each, r²SCAN+rVV10 was off by 0.33 eV on average (98% of their mean size), and too low in each. On the same structures the error was 0.26 eV (77%) in HSE06-D3(BJ), 0.21 eV (62%) in rev-vdW-DF2, 0.19 eV (57%) in RPBE. An apparent activation energy of sticking is only a rough measure of the saddle's energy from the gas. RPBE has no dispersion term, so can put a state that dispersion binds, as it does a large adsorbed molecule, far too high. The methods' agreement is therefore also counted without it."], "members": [{"member": "at two bonded surface atoms (bare Ga and bare As)", "note": "In its lowest product a fragment is also bonded to a further atom of the surface, and other members may have missed such a form.", "r²SCAN+rVV10": -1.77, "HSE06-D3(BJ)": -2.02, "rev-vdW-DF2": -1.48, "RPBE": -0.17, "ωB97M-V": -1.75}, {"member": "at two top atoms that face each other across a trough (bare Ga and bare As)", "r²SCAN+rVV10": -1.51, "HSE06-D3(BJ)": -1.7, "rev-vdW-DF2": -1.21, "RPBE": 0.19, "ωB97M-V": -1.51}], "agreement": {"margin": 0.03, "all methods but RPBE": {"on_each_member's_sign": {"agree": 2, "disagree": 0}, "on_each_pair's_order": {"agree": 1, "disagree": 0}}, "all methods": {"on_each_member's_sign": {"agree": 1, "disagree": 1}, "on_each_pair's_order": {"agree": 1, "disagree": 0}}, "HSE06-D3(BJ) against r²SCAN+rVV10": {"on_each_member's_sign": {"agree": 2, "disagree": 0}, "on_each_pair's_order": {"agree": 1, "disagree": 0}, "mean_difference": -0.22, "mean_absolute_difference_as_percent_of_the_mean_size": 13.4, "mean_absolute_difference_in_changes_between_members_as_percent_of_their_mean_size": 23.1}, "rev-vdW-DF2 against r²SCAN+rVV10": {"on_each_member's_sign": {"agree": 2, "disagree": 0}, "on_each_pair's_order": {"agree": 1, "disagree": 0}, "mean_difference": 0.295, "mean_absolute_difference_as_percent_of_the_mean_size": 18.0, "mean_absolute_difference_in_changes_between_members_as_percent_of_their_mean_size": 3.8}, "ωB97M-V against r²SCAN+rVV10": {"on_each_member's_sign": {"agree": 2, "disagree": 0}, "on_each_pair's_order": {"agree": 1, "disagree": 0}, "mean_difference": 0.01, "mean_absolute_difference_as_percent_of_the_mean_size": 0.6, "mean_absolute_difference_in_changes_between_members_as_percent_of_their_mean_size": 7.7}, "RPBE against r²SCAN+rVV10": {"on_each_member's_sign": {"agree": 1, "disagree": 1}, "on_each_pair's_order": {"agree": 1, "disagree": 0}, "mean_difference": 1.65, "mean_absolute_difference_as_percent_of_the_mean_size": 100.6, "mean_absolute_difference_in_changes_between_members_as_percent_of_their_mean_size": 38.5}}}]}